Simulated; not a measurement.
{"formula": "Sc2Co", "space_group": "I4/mcm", "property": "magnetic ground state among collinear orders", "method": {"name": "r²SCAN", "program": "dft", "known_error": "On metals of V to Ni other than oxides and halides in our tests, it told rightly whether a magnet has a net moment or is an antiferromagnet in 82 of 96, made strong magnets' net moments 14% too large on average, and gave moments to 13 of 22 that have no magnetic order."}, "notes": ["The moments are spins alone, and a site's is that within a sphere whose radius is about 0.4 of its atom's shortest bond.", "r²SCAN puts the magnetic metals Cr, Fe and Co too low in energy beside many of their compounds, so one that has been made can seem unstable, most of all where that element is among its competing phases.", "r²SCAN can give a metal moments that are too large, or that the real one lacks, and can choose the wrong order."], "caution": "Some of these results are doubtful; see the notes after them.", "values": {"magnetic_order": "antiferromagnetic", "kind_of_order_is_decided_in_this_method": true, "net_moment_μB_per_formula_unit": 0.0, "site_moments_μB": {"Co": [0.87, -0.87]}, "list_of_orders": [{"order": "the ground state's order (spins opposed in all of the Co–Co pairs at 2.82 Å and none at 4.44 Å)", "energy_meV_per_magnetic_atom": -13.4}, {"order": "spins opposed in all of the Co–Co pairs at 2.82 Å and all at 4.44 Å", "energy_meV_per_magnetic_atom": -4.0}, {"order": "Co opposed to Sc (spins opposed in all of the Co–Sc pairs at 2.70 Å, none of the Co–Co pairs at 2.82 Å and none at 4.44 Å) (0.2 μB on Sc and 0.5 μB on Co)", "energy_meV_per_magnetic_atom": 0}]}, "structure": {"cell": {"a": 6.324, "c": 5.623}, "sites": [["Sc", "8h", 0.1799, 0.6799, 0], ["Co", "4a", 0, 0, 0.25]], "relaxed_in": "r²SCAN", "starting_structure": "a measured one from the Crystallography Open Database"}, "ground_state": {"method": "r²SCAN", "program": "dft", "energy_above_hull_meV_per_atom": 63}, "notes_on_the_results": {"notes": ["By their coarse meshes of k-points, the list's energies can be several meV off.", "Learned potentials relaxed some other structures of this formula and put them higher, and DFT didn't calculate them, so one may still be lower.", "Spins are opposed in all of the Co–Co pairs at 2.81 Å. The spins form alternating (001) layers, 2.8 Å apart.", "This is the lowest state found from 17 collinear starts. The list's distances and energies, per Co, are from rougher runs with fewer k-points, on the structure relaxed from parallel spins. With the two compared states relaxed and with the full k-points, this state lies 17.1 meV per Co below the state that parallel spins led to. Some spins of a parallel start turned over by themselves, so there is no relaxed parallel state to compare with. The list leaves out further states, from +8.5 up."]}}